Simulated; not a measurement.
{"film": "CoSi", "face": "CoSi(100)", "precursor": "CoCl2", "co_reactants": ["SiHCl3", "H2"], "about": "A calculated cycle of thermal atomic layer deposition (ALD), in growth on one face of the film itself, so it says nothing of nucleation on another material. Its values are calculated, and use a measurement only where they say so. The precursor and the process may never have been tried, and volatility wasn't calculated. * marks an adsorbed species, (g) a gas and (s) a solid. Formulas show which atoms are joined, and no multiple bonds.", "caveat": "In rev-vdW-DF2's tests of this slab with Cl, CO and an adatom, a finer k-mesh than the energies' moved an energy of adsorption by up to 0.008 eV (0.5%), a wider cell (where the site was the same) by 0.005 eV (0.3%), and more held layers by 0.01 eV (0.7%), where the percentages are of those energies' mean size. The clean slab has no moment in rev-vdW-DF2, but r²SCAN+rVV10 has a magnetic state that is 20 meV an atom lower, which isn't used.", "series": ["Thermal ALD on CoSi(100) with SiHCl3 and then H2, in which the metal's precursor changes", "Thermal ALD on CoSi(100) from CoCl2, in which the co-reactant changes", "Thermal ALD from CoCl2 and SiHCl3 and then H2, in which the film or its face changes"], "conditions": "CoCl2 at 10 Pa for 2 s, then SiHCl3 at 100 Pa for 10 s, then H2 at 100 Pa for 10 s, each followed by 5 s in vacuum. Single CoCl2 units are in equilibrium with larger molecules, which are taken to land as such units with no barrier.", "method": {"slab": "The slab was cut from the crystal at rev-vdW-DF2's lattice (a = 4.419 Å), and is 7.5 Å thick, with its lowest 50% of atoms held and Co and Si outermost. In rev-vdW-DF2 it had the lowest surface energy, by only 1 to 3%, of 29 endings of 6 low-index faces that aren't polar, each in its smallest cell, at chemical potentials midway between those of the film's equilibria with its two neighbouring solids.", "dft": "Plane-wave PAW DFT in our DFT code. Each adsorbed fragment and each step was calculated alone on a slab about 11 to 14 Å wide. Learned potentials proposed poses and paths, and rev-vdW-DF2 gave the structures and the adsorbates' harmonic vibrations. r²SCAN+rVV10, optB88-vdW and RPBE are single points on those. optB88-vdW is close kin to rev-vdW-DF2, so their agreement shows little. RPBE has no dispersion, and can leave a molecule unbound on those structures, which acts as a false barrier to its landing, so its kinetics means little for bulky precursors. r²SCAN+rVV10 would make this slab a magnet, so for states with a moment it ran without spin, and rev-vdW-DF2's change with spin was added. ", "network": "The steps were listed by rule: the loss of each ligand, the scissions of small fragments, chosen transfers of H and of ligands, and the ways to volatile products. A step outside that list may be faster. A metal complex or silane that any of our cycles doses is taken only in the pose in which it lands, even where a step makes it on the face. Some have a form that is lower by 0.2 to about 2 eV, so such a step can be far too slow.", "rates": "Harmonic transition-state theory, on the adsorbates' own modes less a saddle's lowest, with those under 50 cm⁻¹ raised to that, and ideal gases with their full entropy. There's no tunnelling, and equivalent paths count once. Diffusion and a molecule's landing in its adsorbed state are assumed to have no barrier. An atom joins or leaves a solid, with no barrier, as a bare adatom. On a flat face a lone one usually lies well above the solid, so the last ligand may leave more easily at a real step or island. A metal atom can also do so with one of the face's O, as at a kink, and in a further run with one halogen. Either can give etching, which may or may not be real. Where DFT's layers of a compound film's own elements, or of Al or Zn, gather into islands, atoms also pass straight between those and the solids, which can speed etching as well as growth, though a step's values are a lone adatom's. Other atoms first have to leave theirs.", "simulation": "Our own mean-field rate equations, with 15 sites a nm² and nothing fitted to measurements, ran from the clean face for up to 100 cycles. Residues can go on building up for thousands, so even a growth that isn't marked as still changing may later fall, or stop. By-products never return, one with a metal, Si or B but no C or H leaves no faster than its vapour pressure in that functional allows (where it isn't also a reactant, and the calculated solids and 100 Pa of O2 can make it up; RPBE's is often many powers of ten above the others', and can give false etching), and the face keeps its structure. In a cycle, residues stay on top and block the face, and a solid that their chemical potentials favour is only noted. The precursor was also run by itself, on the steps that all its cycles on this face share, and once more with its metal's carbides, nitrides, oxides and phosphides free to grow and one atomic layer of the film within reach. Any carbon of its own can also become graphite, with no barrier, in a third such run, and in no other. In those three its own O, and its N except on a nitride, are crowded as its other fragments are. No other solid has a surface of its own, so the model can miss the growth of an oxide that ends a real window. The cycles ended sooner only where they repeated exactly, or were very slow to integrate. Any others are marked as still changing if their deposit varied by over 5% plus 0.005 atoms a nm² in the last 30, unless they swing. A swing's mean can depend on the time steps. The metal and each calculated compound of the film's two elements can grow, with no barrier to nucleation or to mixing, though a bare metal atom reaches a compound only through its pure solid, and one atomic layer of the earlier film can react in each cycle, or in the whole of a reactant's run by itself. Many windows rest on that depth. Si or B that nothing takes up stays adsorbed, so its dose limits itself by assumption. Bare foreign adatoms that are under 1e-20 a site name no solid, unless the face also holds islands of them, or bare carbon chains.", "crowding": "A fragment's binding weakens as in DFT's layers of it, or of one with the same two or more atoms other than H, and steeply beyond the densest, which a small cell can make too sharp for a large ligand. Any other, and NH3, is raised by the layer's spreading pressure times its van der Waals footprint, and if it's volatile by at most its binding. Any attraction in DFT's layers is left out, unless single atoms gather into islands. A gas with a calculated vapour pressure counts as volatile above 1e-4 Pa, a sharp switch that can itself start or stop the growth. Only this cycle's own layers lend their curves, so another cycle on this face may crowd the same fragment differently. A molecule that may lie on top of the layer takes almost no room, so one that evaporates slowly can pile up past a layer. A metal complex's saddle is raised as its reactants are, and any other by the mean of its two sides. There are no hydrogen bonds between unlike species, so NH3 and H2O are hindered too much. In 5678 of our rev-vdW-DF2 calculations of a fragment or a saddle in a layer of another, made after this rule was chosen, the mean rise was 0.52 eV, and 0.80 eV by this rule, whose mean error was 0.50 eV (77% of the rises' mean size). 40% of those layers were of O, CO, Cl or F, and 75% on pure metals. A full layer can jam, since a step's products need their whole size in it, which can give a false lack of growth. Growth can be very sensitive to those sizes: making one residue 7% smaller cut one cycle's a hundredfold, and giving fragments that differ only in H their own sizes, in place of one, moved some onsets by over 200 K, in several functionals alike. The model also assumes that H crowds only H, that bare metal atoms crowd only each other, that a co-reactant's own O, N, halogen, Si, B, Al or Zn species crowd only each other (but for O beside a halide or oxide precursor), and that all the rest crowd each other. In DFT's layers those groups do crowd each other. The assumption stands in for a real layer's defects and for reactions on top of it, so the groups' amounts can add up to more than a real face holds. One further run has a single group."}, "checks_against_measurements": ["This model missed our pass mark against published processes (70% of each outcome right, and temperatures within 50 K, better than guessing their median and 75% in order). So did an earlier version, whose cases guided its changes. It ran at its own doses, on flat faces, and is fitted to no case, but wasn't built blind to any. Growth counted, self-limited or not, at any temperature that the paper tried, unless one foreign solid stayed favoured. The figures are rev-vdW-DF2's. Its new cases are too few for a pass. Of 6 processes that grew the metal, it grew it in 3, but all of those are just old cases with one more dose. In 6 that grew an oxide or a nitride, it grew no metal, but nothing else either. For 7 precursors, its temperatures of decomposition were a mean 219 K from the published ones (42% of the absolute temperature; +162 K with its sign), or 120 K (23%; +40 K) if their carbon can become graphite, against 85 K for guessing their median. Many of the published ones are only upper bounds, and one is disputed. On the old cases, which are no test of the changes, it grew the metal in 19 of the 24 that did (RPBE in 4, and rev-vdW-DF2 in 2 if every adsorbate crowds every other), and wrongly in 3 of the 11 that didn't. It was off by 78 K (16%; +58 K) in 18 lowest reported temperatures of growth, against 47 K for guessing, and by 267 K (50%; +255 K) in 8 of decomposition, or 126 K (24%; +37 K) with graphite, against 86 K. Temperatures outside 50 to 650 °C count as those ends, and without graphite 9 of the 15 precursors didn't decompose below 650 °C. Most of the processes that grew the metal burn the ligands of Ru, Rh or Ir, and none confirms the model's growth from a chloride, or of a silicide or an aluminide.", "Against the tabulated enthalpies of 26 whole reactions of 12 precursors (halides, carbonyls and RuO₄), for each molecule of precursor, the mean absolute error was 1.57 eV (47% of the mean size) in rev-vdW-DF2, 1.59 (47%) in r²SCAN+rVV10, 1.94 (57%) in optB88-vdW and 1.76 (52%) in RPBE. Every one was too far uphill in every method, so the methods' spread doesn't show this error. VASP repeated three of them in all but RPBE, and was a further 0.05 to 0.36 eV uphill (2% to 13% of the error). In rev-vdW-DF2, 93 differences between them of over 0.3 eV (5.1 on average) were 15% off, and 95% had the right sign. So rev-vdW-DF2 missed our pass mark (0.5 eV and 15%). For 3 that burn two precursors' ligands, the mean absolute error was 5.53 eV (8.9% of the mean size) in rev-vdW-DF2, 4.46 (7.1%) in r²SCAN+rVV10, 5.67 (9.1%) in optB88-vdW and 4.88 (7.8%) in RPBE. So rev-vdW-DF2 missed our pass mark (the same).", "Against 15 barriers of small molecules on Ru, Rh, Ir and NiAl, derived from measurements (three are those of functionals that match molecular beams, one of them RPBE), the mean absolute error was 0.41 eV (46% of the mean size) in rev-vdW-DF2, 0.50 (55%) in r²SCAN+rVV10, 0.35 (39%) in optB88-vdW and 0.16 (18%) in RPBE. On average rev-vdW-DF2 put the 7 from the gas 0.56 eV (77%) too low, the 5 splittings on the surface 0.29 eV (31%) too low and the 3 recombinations 0.28 eV (22%) too high. In rev-vdW-DF2, 29 differences between them of over 0.2 eV (0.87 on average) were 58% off, and 86% had the right sign. So rev-vdW-DF2 missed our pass mark (0.2 eV and 25%, with differences under 50% off and 85% right in sign). RPBE met it. Trends between faces are barely tested. No measured case had a halogen, a precursor or a large ligand, or was on Mo or a silicide.", "Against 9 binding energies of H, O and small molecules on Ru, Rh and Ir, derived from measurements, the mean absolute error was 0.33 eV (29% of the mean size) in rev-vdW-DF2, 0.49 (43%) in r²SCAN+rVV10, 0.33 (29%) in optB88-vdW and 0.29 (25%) in RPBE. In rev-vdW-DF2, all of them were too strong. RPBE's error is mostly that of NH₃ and two alkanes, which it binds too weakly or not at all. In rev-vdW-DF2, 7 differences between them of over 0.2 eV (0.61 on average) were 25% off, and 100% had the right sign. So rev-vdW-DF2 missed our pass mark (0.2 eV and 25%, with differences under 50% off and 85% right in sign). Trends between faces are barely tested. No measured case had a halogen, a precursor or a large ligand, or was on Mo or a compound."], "this_network": {"fragments": 23, "steps": {"with a saddle": 29, "with no saddle on their lowest proposed path": 1, "dropped, since a fragment of theirs falls apart by itself": 1}, "layers": 7}, "how_steps_are_given": "All are for the bare face, and count from reactants that lie apart, so crowding changes them. A rate is the constant times each reactant's coverage, and a landing's is for one site at its dose's pressure. The lists of fastest steps rank only scissions, chosen transfers and desorption, and not additions or most other reverse steps, which may be faster.", "cycle": {"simulation": "rev-vdW-DF2's at 300 °C", "outcome": "self-limited growth; a dose converts or removes nearly all of the main solid within reach, so the amounts may depend on that assumed depth", "its last cycle's balance for each Co atom, to two figures, without traces but with side reactions, which an endless supply of gas can make huge": "0.49 [CoCl2]2(g) + 25 SiHCl3(g) → CoSi(s) + 12 SiCl4(g) + 12 SiCl2(g) + 9.6 H2(g) + 5.7 HCl(g)", "route": "One closed route along that cycle's net flows, for one unit of CoSi. Others run beside it, so its net reaction needn't be the balance. On balance this route takes up no H2.", "net": {"reaction": "1/2 [CoCl2]2(g) + 6 SiHCl3(g) → CoSi(s) + 5 SiCl4(g) + 3 H2(g)", "electronic energy, and free energy at 200, 300 and 400 °C with each gas at 1 bar, in eV": {"rev-vdW-DF2": [-3.38, -3.57, -3.59, -3.61], "r²SCAN+rVV10": [-2.79, -2.98, -3.0, -3.02], "optB88-vdW": [-3.0, -3.19, -3.2, -3.22], "RPBE": [-2.41, -2.6, -2.62, -2.64]}, "by_other_methods": {"about": "Enthalpy at 298 K, partly from measurement. The gases and the solid's free atoms are in each method, in Gaussians, with rev-vdW-DF2's vibrations. The atoms condense by their elements' measured enthalpies of sublimation (CRC Handbook, 2000), and a compound forms from its elements in rev-vdW-DF2. It has no spin–orbit coupling, whose lowering of a heavy atom would put deposition further downhill. No rate or simulation uses it. Against the tabulated enthalpies of 12 reductions of gaseous halides and oxides by H₂, the mean absolute error was 0.46 eV (20% of the mean size) in ωB97M-V, 0.55 (23%) in ωB97M(2) and 0.35 (15%) in CCSD(T). So ωB97M-V missed our pass mark (0.5 eV and 15%). On the 26 reactions by which the slabs' methods were checked, the mean absolute error was 0.72 eV (21% of the mean size) in ωB97M-V, 0.85 (25%) in ωB97M(2) and 0.32 (9.4%) in CCSD(T). On the 3 that burn ligands, the mean absolute error was 1.68 eV (2.7% of the mean size) in ωB97M-V, 1.68 (2.7%) in ωB97M(2) and 0.32 (2.1%) in CCSD(T) (on the 1 that gave a value). No scored case had Rh or Ir. The double hybrid ωB97M(2) can break down on Ni and Co complexes: it gives 4.0 eV for Ni(CO)4 → Ni + 4 CO, over twice CCSD(T)'s 1.9. No scored case had Co.", "enthalpy_at_25_°C_eV": {"ωB97M-V": -3.0, "ωB97M(2)": -2.89}}}, "doses": [{"dose": "CoCl2", "sum": "1/2 [CoCl2]2(g) → CoCl2*", "steps": [{"step": "[CoCl2]2(g) → 2 CoCl2*", "times": "1/2", "rev-vdW-DF2": [-6.4, 0.0, 3.7, 3.6, 3.3], "r²SCAN+rVV10": [-5.46, 0.0, 3.7, 3.5, 2.7], "optB88-vdW": [-6.22, 0.0, 3.7, 3.6, 3.1], "RPBE": [-4.17, 0.0, 3.1, 1.4, 0.1]}]}, {"dose": "SiHCl3", "sum": "CoCl2* + 6 SiHCl3(g) → CoSi(s) + 5 SiCl4(g) + 3 H2(g)", "steps": [{"step": "SiHCl3(g) → SiHCl3*", "times": "6", "rev-vdW-DF2": [0.0, 4.8, 4.8, 4.8], "r²SCAN+rVV10": [-1.27, 0.0, 4.8, 4.8, 4.8], "optB88-vdW": [-1.19, 0.0, 4.8, 4.8, 4.8], "RPBE": [0.01, 0.01, 0.4, 0.7, 0.9]}, {"step": "SiHCl3* → SiCl3* + H*", "times": "6", "note": "In DFT further bonds parted beyond its top.", "rev-vdW-DF2": [0.01, 13.0, 13.0, 13.0], "r²SCAN+rVV10": [-0.49, 0.0, 13.0, 13.1, 13.1], "optB88-vdW": [-0.45, 0.15, 11.6, 11.9, 12.0], "RPBE": [-0.65, 0.04, 12.9, 12.9, 12.9], "bonds_at_the_saddle": "Si–H 2.49 Å", "log10_prefactor": 13.2}, {"step": "CoCl2* + SiCl3* → CoCl* + SiCl4*", "rev-vdW-DF2": [1.71, 1.71, -4.7, -1.5, 0.9], "r²SCAN+rVV10": [1.81, 1.81, -5.8, -2.4, 0.1], "optB88-vdW": [1.63, 1.63, -4.0, -0.8, 1.4], "RPBE": [1.27, 1.3, -1.0, 1.4, 3.1], "bonds_at_the_saddle": "Co–Cl 3.12 Å, Cl–Si 2.57 Å", "log10_prefactor": 13.5}, {"step": "SiCl3* → SiCl2* + Cl*", "rev-vdW-DF2": [0.05, 11.6, 11.9, 12.0], "r²SCAN+rVV10": [-0.08, 0.09, 11.9, 12.1, 12.2], "optB88-vdW": [0.19, 0.19, 11.1, 11.5, 11.9], "RPBE": [0.22, 0.22, 10.8, 11.3, 11.6], "bonds_at_the_saddle": "Cl–Si 2.69 Å", "log10_prefactor": 12.9}, {"step": "SiCl2* → SiCl* + Cl*", "rev-vdW-DF2": [-0.06, 0.23, 10.1, 10.5, 10.8], "r²SCAN+rVV10": [0.01, 0.23, 10.1, 10.5, 10.8], "optB88-vdW": [-0.06, 0.22, 10.2, 10.6, 10.9], "RPBE": [-0.01, 0.19, 10.5, 10.8, 11.1], "bonds_at_the_saddle": "Cl–Si 3.58 Å", "log10_prefactor": 12.5}, {"step": "SiCl* → Cl* + Si*", "rev-vdW-DF2": [0.03, 0.09, 11.6, 11.8, 11.9], "r²SCAN+rVV10": [-0.03, 0.1, 11.5, 11.7, 11.8], "optB88-vdW": [0.04, 0.09, 11.7, 11.8, 11.9], "RPBE": [-0.03, 0.09, 11.7, 11.8, 11.9], "bonds_at_the_saddle": "Si–Cl 3.07 Å", "log10_prefactor": 12.6}, {"step": "CoCl* → Co* + Cl*", "rev-vdW-DF2": [0.78, 0.8, 4.3, 5.8, 6.8], "r²SCAN+rVV10": [0.9, 0.92, 3.1, 4.7, 5.9], "optB88-vdW": [0.78, 0.79, 4.4, 5.8, 6.9], "RPBE": [0.73, 0.74, 4.9, 6.3, 7.2], "bonds_at_the_saddle": "Co–Cl 3.19 Å", "log10_prefactor": 12.8}, {"step": "SiCl3* + Cl* → SiCl4*", "times": "4", "rev-vdW-DF2": [1.24, 1.76, -6.1, -2.8, -0.5], "r²SCAN+rVV10": [1.22, 1.86, -7.1, -3.7], "optB88-vdW": [1.18, 1.75, -5.9, -2.7, -0.4], "RPBE": [0.98, 1.8, -6.5, -3.2, -0.8], "bonds_at_the_saddle": "Si–Cl 2.10 Å", "log10_prefactor": 12.7}, {"step": "SiCl4* → SiCl4(g)", "times": "5", "rev-vdW-DF2": [0.63, 0.63, 9.9, 10.9, 11.5], "r²SCAN+rVV10": [0.74, 0.74, 8.7, 9.9, 10.7], "optB88-vdW": [0.71, 0.71, 9.0, 10.2, 10.9], "RPBE": [-0.26, 0.0, 13.0, 13.1, 13.1], "log10_prefactor": 16.4}, {"step": "2 H* → H2*", "times": "3", "rev-vdW-DF2": [-0.21, 0.22, 11.6, 12.0, 12.3], "r²SCAN+rVV10": [-0.26, 0.16, 12.2, 12.5, 12.7], "optB88-vdW": [-0.2, 0.26, 11.1, 11.6, 11.9], "RPBE": [-0.21, 0.26, 11.1, 11.6, 11.9], "bonds_at_the_saddle": "H–H 1.97 Å", "log10_prefactor": 13.9}, {"step": "H2* → H2(g)", "times": "3", "rev-vdW-DF2": [0.66, 0.66, 8.5, 9.6, 10.3], "r²SCAN+rVV10": [0.83, 0.83, 6.6, 8.0, 9.0], "optB88-vdW": [0.59, 0.59, 9.2, 10.2, 10.8], "RPBE": [0.44, 0.44, 10.8, 11.5, 11.9], "log10_prefactor": 15.3}, {"step": "Co* → Co(s)", "note": "r²SCAN+rVV10's energy is left out, since the adatom's borrowed change with spin wouldn't cancel against the solid's own. That functional's simulation still uses it.", "reaction_energy_eV": {"rev-vdW-DF2": -1.12, "optB88-vdW": -1.08, "RPBE": -0.96}}, {"step": "2 Co(s) + Si* → Co2Si(s)", "times": "1/2", "reaction_energy_eV": {"rev-vdW-DF2": -1.24, "r²SCAN+rVV10": -0.97, "optB88-vdW": -1.15, "RPBE": -1.14}}, {"step": "Co2Si(s) + Si* → 2 CoSi(s)", "times": "1/2", "reaction_energy_eV": {"rev-vdW-DF2": -0.94, "r²SCAN+rVV10": -0.9, "optB88-vdW": -0.84, "RPBE": -0.96}}]}]}, "competing_reactions": {"fastest_steps_of_each_reactant_and_ligand": {"CoCl2*": [{"step": "CoCl2* + Si* → CoCl* + SiCl*", "note": "Its top is the highest of several saddles.", "rev-vdW-DF2": [0.44, 0.44, 8.8, 9.7, 10.3], "r²SCAN+rVV10": [0.62, 0.62, 6.9, 8.1, 9.0], "optB88-vdW": [0.41, 0.41, 9.0, 9.9, 10.5], "RPBE": [0.32, 0.32, 10.1, 10.8, 11.3], "bonds_at_the_saddle": "Co–Cl 3.08 Å, Cl–Si 2.11 Å", "log10_prefactor": 13.5}, {"step": "CoCl2* → CoCl* + Cl*", "rev-vdW-DF2": [0.47, 0.65, 6.1, 7.3, 8.1], "r²SCAN+rVV10": [0.59, 0.76, 4.9, 6.3, 7.3], "optB88-vdW": [0.45, 0.64, 6.2, 7.4, 8.2], "RPBE": [0.29, 0.5, 7.6, 8.5, 9.2], "bonds_at_the_saddle": "Co–Cl 3.15 Å", "log10_prefactor": 13.0}, {"step": "CoCl2* + H* → CoCl* + HCl*", "rev-vdW-DF2": [1.4, 1.62, -3.6, -0.5, 1.7], "r²SCAN+rVV10": [1.58, 1.75, -5.0, -1.6, 0.7], "optB88-vdW": [1.39, 1.62, -3.6, -0.5, 1.7], "RPBE": [1.17, 1.41, -1.4, 1.3, 3.2], "bonds_at_the_saddle": "Co–Cl 2.88 Å, Cl–H 1.30 Å", "log10_prefactor": 13.7}, {"step": "CoCl2* → CoCl2(g)", "rev-vdW-DF2": [3.98, 3.98, -23.7, -16.4, -11.4], "r²SCAN+rVV10": [3.44, 3.44, -17.9, -11.7, -7.4], "optB88-vdW": [3.85, 3.85, -22.3, -15.3, -10.5], "RPBE": [2.61, 2.61, -9.1, -4.4, -1.1], "log10_prefactor": 18.5}], "SiHCl3*": [{"step": "SiHCl3* → SiCl3* + H*", "values": "as above"}, {"step": "SiHCl3* → SiHCl2* + Cl*", "rev-vdW-DF2": [11.7, 11.9, 12.0], "r²SCAN+rVV10": [-0.89, 0.0, 13.0, 13.0, 12.9], "optB88-vdW": [-0.51, 0.22, 10.7, 11.0, 11.3], "RPBE": [-0.68, 0.11, 11.8, 12.0, 12.1], "bonds_at_the_saddle": "Si–Cl 2.95 Å", "log10_prefactor": 12.9}, {"step": "SiHCl3* → SiHCl3(g)", "rev-vdW-DF2": [4.6, 6.6, 8.0], "r²SCAN+rVV10": [1.27, 1.27, 3.8, 6.0, 7.5], "optB88-vdW": [1.19, 1.19, 4.6, 6.6, 8.0], "RPBE": [-0.01, 0.0, 13.0, 13.1, 13.1], "log10_prefactor": 17.1}], "H2*": [{"step": "H2* → 2 H*", "rev-vdW-DF2": [0.21, 0.43, 9.6, 10.2, 10.7], "r²SCAN+rVV10": [0.26, 0.42, 9.6, 10.3, 10.7], "optB88-vdW": [0.2, 9.2, 9.9, 10.4], "RPBE": [0.21, 0.47, 9.1, 9.8, 10.4], "bonds_at_the_saddle": "H–H 1.97 Å", "log10_prefactor": 14.0}, {"step": "H2* → H2(g)", "values": "as above"}, {"step": "H2* + Cl* → HCl* + H*", "note": "Its lowest proposed path had no saddle. Any further barrier is the height of a pose on that path over the lowest one.", "rev-vdW-DF2": [1.14, 1.14, 1.8, 3.9, 5.5], "r²SCAN+rVV10": [1.26, 1.26, 0.6, 2.9, 4.6], "optB88-vdW": [1.14, 1.14, 1.8, 4.0, 5.5], "RPBE": [1.1, 1.13, 2.2, 4.3, 5.8], "log10_prefactor": 14.0}]}, "the_precursor_alone": {"about": "One dose and purge of the precursor on the clean face at 400 °C, in rev-vdW-DF2's simulation.", "gases_given_off_less_taken_up_per_nm2": {"[CoCl2]2(g)": -6.5, "SiCl4(g)": 6.0, "CoCl2(g)": -5.8, "Cl2(g)": 1.6, "SiCl2(g)": 1.5}, "left_on_each_nm2": {"CoCl2*": 3.7}, "doubt": "For its gases to leave at 400 °C, the model's crowding has to weaken their binding: Cl2's by at least 1.8 eV. On a real face they may stay, or react in another way.", "one_of_its_routes": "[CoCl2]2(g) → 2 CoCl2*", "steps": [{"step": "[CoCl2]2(g) → 2 CoCl2*", "values": "as above"}]}, "by_thermodynamics": {"CoCl2": {"reaction": "4 CoSi(s) + [CoCl2]2(g) → 3 Co2Si(s) + SiCl4(g)", "electronic energy, and free energy at 200, 300 and 400 °C with each gas at 1 bar, in eV": {"rev-vdW-DF2": [-3.64, -3.27, -3.19, -3.11], "r²SCAN+rVV10": [-2.62, -2.24, -2.16, -2.09], "optB88-vdW": [-3.65, -3.27, -3.19, -3.12], "RPBE": [-2.72, -2.35, -2.27, -2.19]}}, "SiHCl3": {"reaction": "1/4 CoSi(s) + SiHCl3(g) → 1/4 CoSi2(s) + 3/4 SiCl4(g) + 1/2 H2(g)", "electronic energy, and free energy at 200, 300 and 400 °C with each gas at 1 bar, in eV": {"rev-vdW-DF2": [-0.05, -0.13, -0.14], "r²SCAN+rVV10": [-0.06, -0.13, -0.14, -0.16], "optB88-vdW": [-0.03, -0.1, -0.11], "RPBE": [0.04, -0.03, -0.04, -0.05]}}, "H2": "none"}, "decomposition_in_the_gas": {"method": "Single points in Gaussian bases in our DFT code, on PBE0-D3(BJ) structures, for the single steps that a search with the learned potential OrbMol-v2 found likeliest. Saddles have transition-state theory's rates, and bonds that break without one a ceiling, from rejoining at every collision. The rates are for 10 Pa of the vapour in 100 Pa of N2, and are forward ones alone, so less is lost where the products rejoin. Surfaces, chains and routes of several steps aren't counted, and can be far faster. Against 5 measured rates of silanes' and aluminium alkyls' eliminations at high pressure, the rates were off by a mean factor of 18.1 in ωB97M-V, 19.8 in PBE0-D3(BJ) and 86.0 in r²SCAN-D4. As free-energy barriers, in ωB97M-V, 8 differences between them of over 0.2 eV (0.68 on average) were 29% off, and 100% had the right sign. So ωB97M-V missed our pass mark (tenfold, with differences under 50% off and 85% right in sign). No transition metal's rate was checked, nor the slowing at low pressure. These rates aren't in the simulation.", "CoCl2": {"fastest_at_400_°C": "CoCl2 → CoCl + Cl", "doubts": ["The splitting of Co2Cl4 isn't counted as decomposition. In ωB97M-V, under 0.1% of the formula units in 10 Pa are single CoCl2 at 100 °C, and 99.2% at 400 °C. The total lacks their reactions with each other, and the oligomers' own channels."], "log10 of a ceiling on the calculated channels' forward rate per second at 200, 300 and 400 °C": {"ωB97M-V": [-34.8, -26.1, -20.5], "PBE0-D3(BJ)": [-35.9, -26.8, -21.1], "r²SCAN-D4": [-36.8, -27.6, -21.7], "ωB97M(2)": [-34.3, -25.6, -20.1], "CCSD(T)": [-36.7, -27.6, -21.9]}}, "SiHCl3": {"fastest_at_400_°C": "SiHCl3 → SiCl2 + HCl", "log10 of the calculated channels' forward rate per second at 200, 300 and 400 °C": {"ωB97M-V": [-18.0, -12.5, -8.6], "PBE0-D3(BJ)": [-16.2, -11.0, -7.4], "r²SCAN-D4": [-15.6, -10.5, -7.0], "ωB97M(2)": [-18.8, -13.1, -9.2], "CCSD(T)": [-18.4, -12.8, -8.9]}}, "H2": {"fastest_at_400_°C": "H2 → 2 H", "log10 of a ceiling on the calculated channels' forward rate per second at 200, 300 and 400 °C": {"ωB97M-V": [-39.8, -31.6, -25.8], "PBE0-D3(BJ)": [-38.0, -30.1, -24.5], "r²SCAN-D4": [-39.4, -31.3, -25.6], "ωB97M(2)": [-39.8, -31.6, -25.8], "CCSD(T)": [-40.2, -31.9, -26.1]}}}}, "simulated_growth": {"about": "Simulated every 25 °C. Growth is the metal's atoms a nm² in the last cycle, and counts from 0.15. It's unlimited, as in chemical vapour deposition, if it's over 30 or if a dose of the precursor by itself still deposits over a quarter as much after 200 to 1,900 s of it, on the shared steps, which lack any traps or routes that this cycle's add. That deposit may then still be changing, by tenfold or more. What one reactant deposits otherwise is named at about that share, and etching is a net loss of the metal. Such rates assume an endless supply of gas. Self-limited growth needn't be saturated, since the cycle may clear the residues that stop a reactant by itself. A window is where growth is self-limited, the metal's share of the deposit is within 9 at.% of the film's, the precursor doesn't go on depositing with its residues, and no foreign solid is named. One is named only if it's favoured at the end of every dose (in unlimited growth, of the precursor's), among the elements and the incomplete set of compounds, nearly all binary, that were calculated. The face also has to hold over one atom a nm² of each of its foreign elements, even if only in whole ligands, so a solid may be favoured within a window too. Of several, the one that gains most for each of its atoms is named, though another may be more stable. All four functionals put every checked deposition from a halide, a carbonyl or RuO4 too far uphill, by about half of its enthalpy's mean size, so a lack of growth, or etching, may be false even where they agree.", "doubt": "For this halide the functionals may err downhill. rev-vdW-DF2's enthalpy of 1/2 [CoCl2]2(g) → Co(s) + Cl2(g) at 25 °C is 0.99 eV, 40% under ωB97M-V's 1.66 (which uses the metal's measured sublimation), and optB88-vdW's is near it. So their growth, above all by the precursor alone, may be false or begin too cold. Any metal from the precursor by itself grows at this compound face's rates, though it would soon cover the face, so such growth may be false. The model doesn't let it, so any growth there may be false. Growth counts as self-limited at 500 to 650 °C in r²SCAN+rVV10, though it's unlimited at a lower temperature. Only thresholds tell the two apart, so it may still rise in step with the dose. In rev-vdW-DF2 at 250 to 400 °C a dose converts or removes nearly all of the main solid in the one layer within reach, so with a deeper reach it might go on.", "rev-vdW-DF2": {"°C": [100, 150, 200, 250, 350, 400], "Co in a cycle": [0, 0.023, 4.2, 8.6, 24, 23, 22], "Si in a cycle": [0, 0.011, 4.1, 8.4, 24, 23, 22], "Co from the precursor alone": [0, 0.017, 0, 0.021, 2.0], "at_150_°C_where_the_cycles_give_no_growth": {"left_on_each_nm2": {"CoCl2*": 4.1, "SiCl3*": 3.3}, "most_limiting_step": "CoCl2* + SiCl3* → CoCl* + SiCl4*, in the dose and purge of SiHCl3. Its barrier on the bare face is 1.71 eV. Made ten times faster both ways, it raises the growth a few cycles later from 0.023 to 0.18, the most of 14 tried that pile up no residue. Over the last 20 of 200 more cycles the mean growth is 0.18 with that haste, and 0.023 without."}}, "r²SCAN+rVV10": {"outcomes": {"50 to 200 °C": "no growth of CoSi", "325 °C": "self-limited growth, off the film's composition; a dose converts or removes nearly all of the main solid within reach, so the amounts may depend on that assumed depth", "350 to 475 °C": "unlimited growth, off the film's composition; a dose converts or removes nearly all of the main solid within reach, so the amounts may depend on that assumed depth", "500 to 650 °C": "self-limited growth; a dose converts or removes nearly all of the main solid within reach, so the amounts may depend on that assumed depth"}, "°C": [100, 150, 200, 250, 350, 400], "Co in a cycle": [0, 0, 43], "Si in a cycle": [0, 0, 80], "Co from the precursor alone": [0, 0, 0.018, 0, 0.0068, 0], "at_200_°C_where_the_cycles_give_no_growth": {"most_limiting_step": "CoCl2* + SiCl3* → CoCl* + SiCl4*, in the dose and purge of SiHCl3. Its barrier on the bare face is 1.81 eV. Made ten times faster both ways, it raises the growth a few cycles later from 0.063 to 0.34, the most of 12 tried that pile up no residue. Over the last 20 of 200 more cycles the mean growth is 0.34 with that haste, and 0.063 without."}}, "optB88-vdW": {"outcomes": {"50 to 150 °C": "no growth of CoSi", "200 °C": "self-limited growth, off the film's composition", "225 to 575 °C": "self-limited growth; a dose converts or removes nearly all of the main solid within reach, so the amounts may depend on that assumed depth", "600 to 650 °C": "unlimited growth; a dose converts or removes nearly all of the main solid within reach, so the amounts may depend on that assumed depth"}, "°C": [100, 150, 200, 250, 350, 400], "Co in a cycle": [0, 0.1, 4.3, 22, 20, 20], "Si in a cycle": [0, -0.019, 2.8, 13, 22, 20, 20], "Co from the precursor alone": [0, 0.021, 0.009, 0.03, 0.013, 0.81], "still_changing_in_the_last_cycle": "125 °C", "at_150_°C_where_the_cycles_give_no_growth": {"left_on_each_nm2": {"CoCl2*": 4.0, "SiCl3*": 3.3}, "most_limiting_step": "CoCl2* + SiCl3* → CoCl* + SiCl4*, in the dose and purge of SiHCl3. Its barrier on the bare face is 1.63 eV. Made ten times faster both ways, it raises the growth a few cycles later from 0.1 to 0.33, the most of 12 tried that pile up no residue. Over the last 20 of 200 more cycles the mean growth is 0.36 with that haste, and 0.075 without."}}, "RPBE": {"outcomes": {"50 to 75 °C": "no growth of CoSi", "100 to 200 °C": "self-limited growth, off the film's composition", "225 to 250 °C": "self-limited growth, off the film's composition; a dose converts or removes nearly all of the main solid within reach, so the amounts may depend on that assumed depth", "275 to 300 °C": "self-limited growth; a dose converts or removes nearly all of the main solid within reach, so the amounts may depend on that assumed depth", "325 to 650 °C": "etching; a dose converts or removes nearly all of the main solid within reach, so the amounts may depend on that assumed depth"}, "°C": [100, 150, 200, 250, 350, 400], "Co in a cycle": [0.2, 2.2, 3.4, 4.5, -7.5, -7.5], "Si in a cycle": [0.011, 0.04, 1.3, 2.5, 2.8, -7.5, -7.5], "Co from the precursor alone": [0.011, 0, 0.0069, 0.024, 0, 0, 0], "at_75_°C_where_the_cycles_give_no_growth": {"left_on_each_nm2": {"SiCl3*": 0.098}, "most_limiting_step": "CoCl* → Co* + Cl*, in the dose and purge of H2. Its barrier on the bare face is 0.74 eV. Made ten times faster both ways, it raises the growth a few cycles later from 0.0071 to 0.02, the most of 12 tried that pile up no residue. Over the last 20 of 200 more cycles the mean growth is 0.019 with that haste, and 0.0067 without. It makes a bare adatom, which real growth may not need."}}, "rev-vdW-DF2, if every adsorbate crowds every other": {"50 to 200 °C": "no growth of CoSi", "225 to 275 °C": "self-limited growth, off the film's composition", "375 °C": "self-limited growth, off the film's composition", "400 to 500 °C": "unlimited growth, off the film's composition", "525 to 650 °C": "unlimited growth"}, "rev-vdW-DF2, if a metal atom can join or leave the film with one halogen, as at a kink": {"50 to 125 °C": "no growth of CoSi", "150 to 200 °C": "self-limited growth, off the film's composition", "225 °C": "self-limited growth, off the film's composition; a dose converts or removes nearly all of the main solid within reach, so the amounts may depend on that assumed depth", "250 to 350 °C": "self-limited growth; a dose converts or removes nearly all of the main solid within reach, so the amounts may depend on that assumed depth", "375 to 650 °C": "unlimited growth; a dose converts or removes nearly all of the main solid within reach, so the amounts may depend on that assumed depth"}}, "one_simulated_cycle": {"about": "Only the largest amounts are given.", "doses": [{"dose": "CoCl2", "gases_given_off_less_taken_up": {"[CoCl2]2(g)": -12, "SiCl4(g)": 10, "CoCl2(g)": -0.5}, "left_after_its_purge": {"CoCl2*": 3.8}, "change_in_solids": {"Co(s)": 27, "CoSi(s)": -7.5}}, {"dose": "SiHCl3", "gases_given_off_less_taken_up": {"SiHCl3(g)": -590, "SiCl2(g)": 290, "SiCl4(g)": 270, "H2(g)": 240, "HCl(g)": 120, "SiH2Cl2(g)": 0.03}, "left_after_its_purge": {"Cl*": 4.7, "SiCl3*": 2.9, "CoCl2*": 0.3}, "change_in_solids": {"CoSi(s)": 31, "Co(s)": -27}}, {"dose": "H2", "gases_given_off_less_taken_up": {"HCl(g)": 14, "H2(g)": -6.9, "SiHCl3(g)": 0.14}, "left_after_its_purge": {"Si*": 2.5}, "change_in_solids": {"CoSi(s)": 0.28, "CoSi2(s)": 0.03}}]}, "simulated_window_up_to_400_°C": {"rev-vdW-DF2": "175 to 400 °C", "optB88-vdW": "175 and 225 to 400 °C", "RPBE": "275 to 300 °C", "rev-vdW-DF2, if every adsorbate crowds every other": "300 to 350 °C", "rev-vdW-DF2, if a metal atom can join or leave the film with one halogen, as at a kink": "250 to 350 °C", "self-limited growth, without the window's other conditions": {"rev-vdW-DF2": "175 to 400 °C", "optB88-vdW": "175 to 400 °C", "RPBE": "100 to 300 °C"}}}